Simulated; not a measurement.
{"formula": "Zr2FeIr2CuAl2", "space_group": "P-4m2", "property": "magnetic ordering temperature, exchange couplings and magnons", "method": {"name": "r²SCAN linear response, with a classical Monte Carlo", "program": "The DFT code and UppASD 6.0.2"}, "notes": ["The spins are turned slightly, with all the electrons free to relax, and the energy is mapped on E = −Σ J e·e over pairs of unit vectors, so a positive J favours parallel spins.", "The Curie–Weiss temperature is much rougher than an ordering temperature, and can have the wrong sign where couplings compete.", "A coupling's neighbours are the number of such pairs that an atom of its first site has, on average.", "The values leave out spin–orbit coupling.", "The remaining notes are on the crystal's structure and ground state.", "r²SCAN puts the magnetic metals Cr, Fe and Co too low in energy beside many of their compounds, so one that has been made can seem unstable, most of all where that element is among its competing phases.", "r²SCAN can give a metal moments that are too large, or that the real one lacks, and can choose the wrong order."], "caution": "Some of these results are doubtful; see the notes after them.", "structure": {"cell": {"a": 4.429, "c": 6.278}, "sites": [["Zr", "2g", 0, 0.5, 0.2483], ["Fe", "1a", 0, 0, 0], ["Ir", "1b", 0.5, 0.5, 0], ["Ir", "1d", 0, 0, 0.5], ["Cu", "1c", 0.5, 0.5, 0.5], ["Al", "2g", 0, 0.5, 0.7537]], "relaxed_in": "r²SCAN", "starting_structure": "a calculated one from the Open Quantum Materials Database"}, "values": {"neel_temperature_K": 625, "mean_field_temperature_K": 851, "curie_weiss_temperature_K": -49, "model_keeps_the_order": true, "magnon_bandwidth_meV": 358, "fastest_magnon_speed_km_per_s": 84, "slowest_magnon_speed_km_per_s": 61, "mean_spins_with_what_they_induce_μB": {"Fe": 1.84}, "chief_couplings": [{"pair": "Fe–Fe", "distance_Å": 4.43, "neighbours": 4, "spins": "opposed", "J_meV": -26.6}, {"pair": "Fe–Fe", "distance_Å": 6.27, "neighbours": 4, "spins": "parallel", "J_meV": 22.9}, {"pair": "Fe–Fe", "distance_Å": 6.27, "neighbours": 2, "spins": "parallel", "J_meV": 13.5}, {"pair": "Fe–Fe", "distance_Å": 7.68, "neighbours": 8, "spins": "opposed", "J_meV": -2.1}, {"pair": "Fe–Fe", "distance_Å": 9.9, "neighbours": 8, "spins": "opposed", "J_meV": 1.0}, {"pair": "Fe–Fe", "distance_Å": 10.86, "neighbours": 8, "spins": "parallel", "J_meV": -1.5}]}, "ground_state": {"method": "r²SCAN", "program": "dft", "energy_above_hull_meV_per_atom": 77, "magnetic_order": "antiferromagnetic"}, "notes_on_the_results": {"notes": ["In this calculation it is a metal.", "All of one atom's couplings add up to: Fe +220 meV. In such a sum each counts as positive where it favours this order. The model fades them out between 12 and 24 Å, and each sum is of the faded ones, though the chief couplings are given whole. In the model, parallel spins lie 116 meV per spin above this order, with the structure held.", "In the model this order is stable against every small turn, so no spiral, canting or other order lies lower.", "The magnons are from linear spin-wave theory without anisotropy. The higher magnons would be broadened by the electrons' spin flips.", "The response is on a k-mesh of 384 points, with a smearing of 0.1 eV.", "A metal's distant couplings converge slowly. In our test on 142 metals of up to 16 atoms, by the force theorem, a k-mesh 1.5 times as fine, with the couplings faded out by 36 Å, changed the mean-field temperature by a median 1%. It changed those stiffnesses and magnon speeds that we would give as values by a median 3%, and one in ten by over 14%, and it reversed the order's stability against small turns in 9 of the metals."]}, "run_times": {"this_property": ["r²SCAN single point (16 atoms, 54 k-points, spin-polarised, light settings): 26 s on 4 vCPUs (Intel Xeon).", "r²SCAN single point with exchange couplings (16 atoms, 384 k-points, spin-polarised): 4.6 min on 16 vCPUs (Intel Xeon).", "UppASD, classical Heisenberg Monte Carlo temperature scan with the model's ground state and spin waves (2 spins and 486 couplings per cell, supercells of some thousands of spins): 4.0 min on 2 vCPUs (AMD EPYC).", "Together these used 83 vCPU-minutes."]}}